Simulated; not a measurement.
{"formula": "Ti2O3", "space_group": "P-1", "property": "electric field gradients and quadrupole couplings", "method": {"name": "r²SCAN+U (U = 1.4 eV on Ti)", "program": "dft", "known_error": "In our tests on 74 crystals, none a known magnet or with a U, 83 quadrupole couplings lay typically 10% from the measured ones, but small ones can be far off, and in four salts with nearly degenerate d orbitals Fe's Mössbauer splittings were mostly 1.6 to 3 times too large."}, "notes": ["The gradients are for atoms at rest. Vzz is the tensor's principal value of largest size. A coupling is the size of eQVzz/h, for the isotope's tabulated quadrupole moment Q (Stone, IAEA, INDC(NDS)-0833, 2021). A site's number counts its element's sites in the structure's order.", "The gradients are those of the magnetic state, whose order, uneven filling of the orbitals or slight distortion can give a site a gradient or an asymmetry that the structure's symmetry forbids. Where it makes a site's atoms differ, the largest is given. An NQR line leaves out the hyperfine field of that order, which would split it.", "The remaining notes are on the crystal's structure and ground state.", "A real form can lie above another if it is made at high pressure or temperature. DFT can also misrank two forms, as r²SCAN puts rutile above anatase, and hcp Co above bcc.", "A non-collinear magnetic order, of which none was calculated, may be lower.", "r²SCAN+U can choose the wrong magnetic order, or give one to a crystal that really has none.", "A U can give moments to a compound with one d electron that really has none, as it does the metal SrVO₃, and VO₂, whose ions really pair.", "With a U, an order of the d orbitals can distort a crystal far more than it really does."], "caution": "The crystal's structure or ground state is in some doubt; see the notes after the results.", "structure": {"cell": {"a": 5.15, "b": 5.218, "c": 5.5, "alpha": 118.08, "beta": 90.31, "gamma": 119.2}, "sites": [["Ti", "2i", 0.1432, 0.2901, 0.4471], ["Ti", "2i", 0.3527, 0.7088, 0.056], ["O", "2i", 0.0566, 0.7962, 0.2407], ["O", "2i", 0.2419, 0.8115, 0.7491], ["O", "2i", 0.4601, 0.5027, 0.2542]], "relaxed_in": "r²SCAN+U (U = 1.4 eV on Ti)", "starting_structure": "a measured one from the Crystallography Open Database"}, "values": {"sites": {"Ti1": {"Vzz_1e21_V_per_m2": 3.27, "asymmetry": 0.2, "Vzz_axis": "towards a neighbouring O", "isotope": "49Ti", "quadrupole_coupling_size_MHz": 19.5, "highest_NQR_line_MHz": 4.16}, "Ti2": {"Vzz_1e21_V_per_m2": 5.06, "asymmetry": 0.58, "Vzz_axis": "at 29° to its shortest bond (to O)", "isotope": "49Ti", "quadrupole_coupling_size_MHz": 30.2, "highest_NQR_line_MHz": 6.25}, "O1": {"Vzz_1e21_V_per_m2": -2.31, "asymmetry": 0.55, "isotope": "17O", "quadrupole_coupling_size_MHz": 1.43, "highest_NQR_line_MHz": 0.406}, "O2": {"Vzz_1e21_V_per_m2": -2.17, "asymmetry": 0.63, "isotope": "17O", "quadrupole_coupling_size_MHz": 1.34, "highest_NQR_line_MHz": 0.378}, "O3": {"Vzz_1e21_V_per_m2": -3.03, "asymmetry": 0.25, "isotope": "17O", "quadrupole_coupling_size_MHz": 1.88, "highest_NQR_line_MHz": 0.556}}}, "ground_state": {"method": "r²SCAN+U", "program": "dft", "energy_above_hull_meV_per_atom": 11, "magnetic_order": "antiferromagnetic"}, "notes_on_the_results": {"notes": ["The remaining notes are on the crystal's structure and ground state.", "The crystal's structure is within 0.1 Å of space group C2/c.", "The crystal's relaxation began in space group R-3c with 10 atoms in the primitive cell, and didn't keep that symmetry.", "The crystal lies 11 meV per atom above another structure of this formula, one from OQMD in space group Immm.", "The electrons with a U may settle in several states, and this is the lowest that a search found in this cell."]}, "run_times": {"this_property": ["r²SCAN+U single point with electric field gradients (20 atoms, 256 k-points, spin-polarised): 67 s on 16 vCPUs (AMD EPYC)."]}}